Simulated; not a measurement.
{"formula": "La2VZnN", "space_group": "P4/mmm", "property": "altermagnetism and spin splitting", "method": {"name": "r²SCAN", "program": "dft", "known_error": "Its classing of a given order agreed with a second analysis for all 137 antiferromagnets in our tests, so it is as sure as the calculated order and structure."}, "notes": ["The remaining notes are on the crystal's structure and ground state.", "r²SCAN can give a metal moments that are too large, or that the real one lacks, and can choose the wrong order."], "values": {"is_altermagnet": false, "largest_spin_moment_within_a_sphere_μB": 1.47}, "structure": {"cell": {"a": 5.305, "c": 3.859}, "sites": [["La", "2e", 0, 0.5, 0.5], ["V", "1a", 0, 0, 0], ["Zn", "1c", 0.5, 0.5, 0], ["N", "1b", 0, 0, 0.5]], "relaxed_in": "r²SCAN", "starting_structure": "a calculated one from the Alexandria database"}, "ground_state": {"method": "r²SCAN", "program": "dft", "energy_above_hull_meV_per_atom": 30, "magnetic_order": "antiferromagnetic"}, "notes_on_the_results": {"notes": ["In the calculated order, spins are parallel out to 3.86 Å, and opposed in all of the V–V pairs at 5.30 Å and in all at 6.56 Å. The real crystal's pattern can be another.", "It isn't an altermagnet, since a translation takes one spin's atoms to the other's, which makes the two spins' bands the same at every k-point. None of the orders that were searched is one."]}}